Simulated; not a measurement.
{"material": "amorphous SiO₂/largely crystalline HfO₂ with an oxide layer of U, at 10.9×10¹⁴ cations/cm²", "family": "thinner and thicker dipole layers between amorphous silica and largely crystalline hafnia", "design": {"dopant": "U", "codopant": null, "share": 50, "cations": 12}, "added_cations_1e14_per_cm2": {"U": 10.88}, "method": "Learned potentials made this structure. NEP89 quenched the two films, and PET-MAD relaxed them, and then, with every mass set to 25 u, melted the middle of the stack at 5000 K, held it at 3200 K for 4.5 ps, cooled it to 1400 K in 9 ps and then to 100 K, and relaxed it. r²SCAN at 500 eV (PAW, Γ point, dipole correction) then relaxed it for up to 12 steps, towards 0.12 eV/Å. Atoms tagged 0 stayed where the potentials put them, and those tagged 2 moved as one body. The undoped stacks' and crystalline oxides' values were calculated beforehand in the DFT code, with the same PAW files. A threshold shift is the vacuum step of a blank, which is the same stack with a layer of HfO₂, less this stack's. The blank's layer has as many cations as this one. What HSE06 adds to the blank is taken from a blank with eight. No cell was tested for whether bonds still join the silica to the hafnia.", "check_against_measurements": "At this dose the method failed its check. With La, Al and Y, mean shifts from the blank were 0.37 V off, where predicting no shift gives 0.29, though the three came out in the measured order. From the stack with no layer, which wasn't the check's zero, they were 0.20 V off. The measured values were interpolated or scaled from other doses, and the other elements and quantities are unchecked at this one. No measured shift was compared for U.", "limits": "There is no silicon channel, gate metal or fixed charge, and the layer was put at the interface by hand. The potentials have no explicit long-range electrostatics. PET-MAD's energies favour large dipoles more than r²SCAN's do, so it probably exaggerates differences between layers. The slab's free faces can set its gap. The melt's height is fixed by an assumed volume for each oxide, which the added thickness mostly repeats.", "note": "This is one small glass. Its step scatters from glass to glass by 0.6 to 1.2 V, depending on the layer, so only the mean of many is a prediction. A state's shares are as the DFT code divides it among the atoms, and another division would give other shares.", "zero_of_the_shifts": "The blank only adds HfO₂ to HfO₂, which should shift nothing, yet its vacuum step lies 0.41 ± 0.05 V from that of the stack with no layer, for an unknown cause. So the zero of these shifts is unsure by about that much, and those from the blank were mostly more negative than the measured ones. This layer's mean shift is negative from the blank and positive from the stack with no layer, so the calculation doesn't show which way it moves a threshold.", "threshold_shift_of_all_cells_V": {"mean": -0.301, "standard_error": 0.068, "cells": 117, "mean_from_the_stack_with_no_layer": 0.096}, "left_out_of_the_mean_because": "the gap was under 0.2 eV", "r2SCAN": {"vacuum_step_hafnia_less_silica_eV": -2.471, "slab_gap_eV": 0.022, "highest_filled_state_shares": {"O": 0.95, "Si": 0.04, "Hf": 0.0, "U": 0.01}, "lowest_empty_state_shares": {"O": 0.1, "Si": 0.0, "Hf": 0.0, "U": 0.9}, "threshold_shift_V": 0.495, "largest_force_left_eV_per_angstrom": 0.547, "dopants": {"U": {"effective_coordination_number": 4.34, "oxygen_bond_angstrom": 2.001, "share_of_its_oxygens_on_Si": 0.22, "share_of_its_oxygens_on_Hf": 0.37}}, "Si_O_Si_bridges": 41, "oxygens_on_one_Si": 14, "O_O_bonds": 0}, "structure_from_the_learned_potentials": {"cell_angstrom": [10.5, 10.5, 33.0], "elements": "O O Si O Si O O O O O Si Si O O O O O O O Si O O Si O O O O O Si O O O O Si O Si O Si O O Si O O O Si O O O Si O Si Si Si Si Si O O O O O O O O O Si Si Si Si O Si O Si Hf O O O Hf Hf O O O O O O Hf Hf O O O O O O O O O O O O O O O Hf Hf O O Hf Hf O O Hf Hf O O O Hf O O Hf Hf Hf O Hf O O O O O Hf O O Hf Hf O Hf O O O O Hf Hf O O Hf Hf U O O O O O O U O O O O O O O O O U O O O O O O O O U O O U U U O O U U U O O O O O O O O U U O", "tags": "000100110111100000111011001101010000010101100100101111111100111110000000112212212121222121111221222222112111122221221122112121122211211112121112111111111111111111111111111111111111111111111111", "positions_angstrom": [[3.497, 2.172, 6.449], [4.709, 10.22, 8.776], [0.591, 2.062, 8.811], [7.493, 2.585, 9.508], [2.102, 1.363, 6.459], [1.678, 7.81, 5.351], [9.624, 0.924, 13.002], [2.997, 3.514, 11.077], [9.574, 1.588, 8.467], [8.667, 0.432, 10.654], [6.929, 4.031, 9.922], [9.314, 5.316, 11.627], [5.607, 3.856, 10.815], [1.025, 2.388, 5.794], [9.637, 4.157, 6.542], [4.038, 8.484, 6.003], [7.383, 0.137, 8.418], [5.687, 0.768, 6.609], [4.9, 8.145, 10.916], [4.255, 4.484, 11.416], [10.119, 6.164, 10.513], [10.448, 8.305, 9.084], [4.615, 1.008, 9.753], [8.023, 4.72, 10.87], [1.365, 6.654, 7.732], [8.922, 6.267, 8.163], [9.249, 8.925, 12.441], [2.373, 7.861, 9.992], [2.509, 8.99, 6.109], [7.992, 7.809, 10.104], [2.26, 10.498, 5.584], [3.17, 0.97, 10.463], [4.19, 7.248, 8.38], [8.236, 1.189, 9.286], [9.948, 6.637, 5.816], [6.011, 10.142, 7.75], [7.526, 5.428, 6.122], [3.891, 7.285, 9.978], [5.747, 3.474, 6.524], [0.836, 2.863, 23.802], [4.978, 2.168, 7.064], [8.908, 6.307, 12.85], [0.832, 2.088, 10.391], [4.911, 2.234, 8.707], [9.001, 5.64, 6.671], [0.179, 2.511, 17.664], [5.216, 6.1, 6.484], [1.629, 1.094, 8.008], [8.656, 10.39, 12.165], [0.963, 3.523, 8.171], [4.84, 8.388, 12.525], [9.304, 7.185, 9.472], [5.712, 0.643, 12.538], [2.268, 2.106, 11.137], [9.559, 7.673, 13.442], [3.909, 5.81, 10.596], [5.99, 5.891, 15.095], [1.826, 1.809, 12.673], [6.573, 4.87, 8.577], [2.074, 9.091, 7.662], [5.332, 1.83, 13.548], [5.692, 1.029, 10.951], [4.47, 8.61, 15.949], [8.154, 0.956, 18.023], [9.633, 9.816, 23.38], [6.244, 4.941, 6.97], [4.938, 7.596, 7.012], [1.471, 7.997, 8.657], [6.199, 8.6, 7.284], [1.042, 6.544, 6.133], [1.518, 5.007, 5.849], [0.704, 3.779, 6.569], [1.789, 9.412, 20.04], [5.152, 1.246, 19.532], [6.319, 6.608, 25.833], [9.819, 4.085, 25.644], [6.386, 4.442, 23.425], [8.068, 5.493, 26.126], [8.064, 9.372, 27.579], [8.16, 6.528, 20.167], [6.318, 4.084, 25.642], [8.833, 7.505, 17.564], [2.818, 6.608, 25.835], [7.197, 0.074, 12.827], [4.568, 5.494, 26.125], [1.067, 0.246, 26.111], [8.071, 6.933, 27.646], [0.595, 0.012, 23.825], [9.817, 1.365, 25.825], [2.126, 9.679, 14.794], [4.494, 4.836, 24.019], [0.906, 4.8, 16.694], [4.929, 6.484, 20.182], [4.566, 9.373, 27.583], [4.568, 6.933, 27.649], [1.147, 8.374, 21.568], [6.315, 9.336, 25.63], [4.566, 4.119, 27.595], [9.818, 6.611, 25.824], [4.566, 1.678, 27.64], [9.818, 9.339, 25.628], [6.319, 8.083, 27.216], [8.024, 6.885, 22.277], [3.796, 9.511, 20.983], [2.818, 9.334, 25.629], [8.984, 4.487, 20.458], [1.654, 6.59, 22.177], [6.138, 6.728, 22.966], [2.029, 0.812, 20.811], [1.067, 5.494, 26.124], [9.818, 8.081, 27.211], [1.069, 4.12, 27.596], [1.067, 1.677, 27.642], [8.277, 0.11, 23.931], [2.818, 8.082, 27.216], [2.817, 1.36, 25.824], [9.515, 3.062, 14.985], [4.195, 9.943, 17.367], [9.818, 2.827, 27.223], [6.317, 2.826, 27.222], [4.381, 3.524, 15.843], [0.878, 1.454, 22.372], [8.066, 4.119, 27.598], [1.172, 5.373, 23.928], [2.816, 4.084, 25.64], [0.209, 0.04, 19.061], [3.267, 1.464, 17.402], [4.566, 0.244, 26.11], [1.063, 6.932, 27.646], [6.317, 1.361, 25.827], [9.765, 4.125, 23.486], [4.957, 8.415, 22.339], [8.067, 1.677, 27.644], [2.762, 3.798, 23.631], [8.184, 5.496, 23.998], [7.172, 9.219, 16.26], [0.434, 7.952, 19.1], [1.066, 9.372, 27.582], [4.07, 1.037, 21.361], [8.067, 0.247, 26.11], [2.755, 4.812, 21.932], [2.922, 1.911, 22.85], [6.965, 1.319, 22.885], [2.818, 2.826, 27.22], [4.097, 4.783, 20.19], [4.625, 9.978, 12.776], [8.816, 7.924, 14.889], [10.018, 2.96, 21.549], [7.358, 4.721, 21.646], [10.074, 10.467, 16.02], [6.754, 8.426, 21.256], [9.388, 3.777, 17.149], [2.745, 8.992, 18.327], [7.426, 1.147, 20.984], [5.527, 9.174, 18.677], [9.208, 8.302, 23.044], [2.821, 6.217, 15.502], [7.03, 3.098, 16.533], [6.341, 6.863, 17.601], [5.723, 0.766, 16.836], [0.633, 7.496, 13.716], [1.19, 6.461, 18.186], [10.185, 5.101, 18.933], [8.522, 5.206, 16.553], [3.6, 3.01, 20.387], [3.585, 7.594, 13.132], [5.3, 10.474, 22.841], [9.8, 0.123, 21.818], [8.323, 3.182, 19.114], [7.26, 3.802, 13.516], [2.417, 7.894, 14.874], [5.522, 2.695, 22.563], [7.995, 2.924, 23.6], [6.077, 2.236, 18.033], [6.828, 7.81, 19.233], [2.384, 3.192, 16.847], [0.806, 7.703, 16.58], [2.95, 4.551, 18.22], [6.525, 7.642, 15.458], [5.761, 3.689, 14.472], [0.174, 2.526, 13.583], [4.442, 4.57, 13.014], [8.377, 9.301, 19.291], [10.202, 4.088, 12.291], [6.163, 8.002, 13.417], [3.357, 7.39, 22.774], [2.089, 6.232, 20.059], [1.684, 2.484, 15.221], [5.679, 3.983, 18.978], [9.466, 9.038, 16.866], [9.002, 0.728, 19.763], [9.939, 5.626, 22.004]]}, "structure_after_r2SCAN": {"cell_angstrom": [10.5, 10.5, 33.0], "elements": "O O Si O Si O O O O O Si Si O O O O O O O Si O O Si O O O O O Si O O O O Si O Si O Si O O Si O O O Si O O O Si O Si Si Si Si Si O O O O O O O O O Si Si Si Si O Si O Si Hf O O O Hf Hf O O O O O O Hf Hf O O O O O O O O O O O O O O O Hf Hf O O Hf Hf O O Hf Hf O O O Hf O O Hf Hf Hf O Hf O O O O O Hf O O Hf Hf O Hf O O O O Hf Hf O O Hf Hf U O O O O O O U O O O O O O O O O U O O O O O O O O U O O U U U O O U U U O O O O O O O O U U O", "tags": "000100110111100000111011001101010000010101100100101111111100111110000000112212212121222121111221222222112111122221221122112121122211211112121112111111111111111111111111111111111111111111111111", "positions_angstrom": [[3.497, 2.172, 6.449], [4.709, 10.22, 8.776], [0.591, 2.062, 8.811], [7.486, 2.589, 9.54], [2.102, 1.363, 6.459], [1.678, 7.81, 5.351], [9.705, 0.978, 12.976], [2.965, 3.563, 10.891], [9.574, 1.588, 8.467], [8.638, 0.474, 10.674], [6.91, 4.037, 9.931], [9.266, 5.371, 11.633], [5.586, 3.896, 10.85], [1.025, 2.388, 5.794], [9.637, 4.157, 6.542], [4.038, 8.484, 6.003], [7.383, 0.137, 8.418], [5.687, 0.768, 6.609], [4.829, 8.245, 10.931], [4.192, 4.513, 11.346], [10.092, 6.194, 10.53], [10.448, 8.305, 9.084], [4.598, 1.012, 9.746], [7.988, 4.725, 10.914], [1.365, 6.654, 7.732], [8.922, 6.267, 8.163], [9.08, 9.004, 12.42], [2.357, 7.884, 10.001], [2.509, 8.99, 6.109], [7.972, 7.801, 10.076], [2.26, 10.498, 5.584], [3.165, 0.991, 10.501], [4.19, 7.248, 8.38], [8.236, 1.189, 9.286], [9.948, 6.637, 5.816], [6.011, 10.142, 7.75], [7.526, 5.428, 6.122], [3.879, 7.344, 9.962], [5.747, 3.474, 6.524], [0.399, 3.311, 23.615], [4.978, 2.168, 7.064], [8.905, 6.361, 12.879], [0.806, 2.082, 10.399], [4.911, 2.234, 8.707], [9.001, 5.64, 6.671], [-0.218, 2.731, 17.772], [5.216, 6.1, 6.484], [1.629, 1.094, 8.008], [8.618, 10.521, 12.198], [0.963, 3.523, 8.171], [4.747, 8.467, 12.528], [9.294, 7.198, 9.451], [5.677, 0.744, 12.55], [2.25, 2.161, 11.103], [9.414, 7.794, 13.431], [3.928, 5.891, 10.615], [5.61, 5.953, 15.107], [1.861, 2.024, 12.691], [6.573, 4.87, 8.577], [2.074, 9.091, 7.662], [5.184, 1.948, 13.505], [5.67, 1.043, 10.956], [4.328, 8.589, 15.792], [7.824, 1.411, 17.935], [9.222, 10.248, 23.346], [6.244, 4.941, 6.97], [4.938, 7.596, 7.012], [1.471, 7.997, 8.657], [6.199, 8.6, 7.284], [1.042, 6.544, 6.133], [1.518, 5.007, 5.849], [0.704, 3.779, 6.569], [1.467, 9.671, 19.863], [4.868, 1.573, 19.47], [5.883, 7.143, 25.626], [9.383, 4.62, 25.436], [5.984, 4.927, 23.214], [7.632, 6.028, 25.918], [7.628, 9.907, 27.372], [7.835, 6.97, 19.994], [5.883, 4.619, 25.434], [8.4, 7.68, 17.484], [2.382, 7.143, 25.628], [7.192, 0.302, 12.912], [4.132, 6.029, 25.918], [0.631, 0.78, 25.904], [7.636, 7.468, 27.438], [0.19, 0.491, 23.666], [9.382, 1.9, 25.618], [2.257, 9.959, 15.461], [4.067, 5.255, 23.767], [0.729, 4.646, 16.371], [4.641, 6.744, 20.106], [4.13, 9.908, 27.376], [4.132, 7.468, 27.441], [0.702, 8.773, 21.385], [5.879, 9.871, 25.422], [4.13, 4.654, 27.387], [9.382, 7.146, 25.616], [4.13, 2.212, 27.433], [9.382, 9.874, 25.42], [5.883, 8.618, 27.008], [7.672, 7.316, 22.1], [3.418, 9.856, 20.797], [2.382, 9.869, 25.422], [8.736, 4.983, 20.213], [1.282, 7.018, 22.043], [5.76, 7.111, 22.77], [1.61, 1.101, 20.653], [0.631, 6.028, 25.917], [9.382, 8.616, 27.003], [0.633, 4.654, 27.389], [0.632, 2.212, 27.435], [7.854, 0.61, 23.721], [2.382, 8.617, 27.009], [2.381, 1.895, 25.616], [9.316, 3.057, 14.883], [3.71, 10.091, 16.994], [9.382, 3.362, 27.016], [5.882, 3.361, 27.014], [3.995, 3.523, 16.01], [0.493, 1.896, 22.19], [7.631, 4.654, 27.39], [0.775, 5.839, 23.75], [2.38, 4.619, 25.433], [-0.131, 0.233, 18.878], [2.721, 1.542, 17.603], [4.13, 0.779, 25.902], [0.627, 7.467, 27.438], [5.882, 1.896, 25.62], [9.321, 4.567, 23.283], [4.577, 8.833, 22.185], [7.632, 2.212, 27.436], [2.322, 4.242, 23.456], [7.799, 5.981, 23.811], [6.899, 9.311, 16.218], [0.063, 8.211, 18.824], [0.63, 9.907, 27.375], [3.629, 1.425, 21.159], [7.632, 0.782, 25.903], [2.254, 5.17, 21.696], [2.518, 2.356, 22.647], [6.571, 1.813, 22.606], [2.382, 3.361, 27.012], [3.741, 5.069, 20.062], [4.633, 10.049, 12.846], [8.637, 8.055, 14.854], [9.66, 3.379, 21.31], [7.152, 5.149, 21.499], [9.825, 10.578, 15.965], [6.362, 8.818, 21.086], [9.08, 4.005, 16.987], [2.425, 9.024, 18.142], [7.167, 1.639, 20.735], [5.091, 9.401, 18.464], [8.798, 8.752, 22.936], [2.58, 6.512, 15.928], [6.699, 3.307, 16.409], [5.941, 7.038, 17.526], [5.179, 1.027, 16.754], [0.523, 7.794, 13.707], [1.178, 6.817, 18.054], [10.005, 5.453, 18.644], [8.316, 5.42, 16.21], [3.079, 3.313, 20.11], [3.412, 7.776, 13.149], [4.918, 10.951, 22.598], [9.416, 0.528, 21.649], [7.913, 3.776, 18.846], [6.899, 4.039, 13.624], [2.266, 8.057, 14.876], [5.148, 3.209, 22.207], [7.561, 3.376, 23.433], [5.776, 2.472, 17.95], [6.437, 8.164, 19.065], [1.982, 3.244, 16.984], [0.483, 7.819, 16.385], [2.522, 5.051, 18.202], [6.35, 7.648, 15.447], [5.374, 3.79, 14.512], [0.188, 2.623, 13.646], [4.166, 4.599, 12.974], [7.982, 9.719, 19.098], [10.162, 4.154, 12.336], [6.039, 7.972, 13.406], [2.976, 7.83, 22.654], [1.927, 6.84, 19.944], [1.459, 2.294, 15.297], [5.229, 4.27, 18.828], [9.181, 9.174, 16.827], [8.762, 1.071, 19.64], [9.618, 6.096, 21.813]]}, "run_times": ["melt and quench of 2 cells with the learned potential PET-MAD, 64 runs (192 atoms): 3,184 to 7,906 s each on 4 vCPUs (AMD EPYC, Intel Xeon).", "r²SCAN relaxation, 128 runs (192 atoms): 1,016 to 10,690 s each on 16 vCPUs (AMD EPYC, Intel Xeon).", "HSE06 single point, 4 runs (192 atoms): 844 to 1,442 s each on 16 vCPUs (AMD EPYC)."]}